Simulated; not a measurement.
{"formula": "Na7O2(PO4)", "space_group": "Ibam", "property": "electric field gradients and quadrupole couplings", "method": {"name": "r²SCAN", "program": "dft", "known_error": "In our tests on 74 crystals, 83 quadrupole couplings of various elements lay typically 10% from the measured ones, and within 25% four times in five, though small ones can be far off."}, "notes": ["The gradients are for atoms at rest. Vzz is the tensor's principal value of largest size. A coupling is the size of eQVzz/h, for the isotope's tabulated quadrupole moment Q (Stone, IAEA, INDC(NDS)-0833, 2021). A site's number counts its element's sites in the structure's order.", "The remaining notes are on the crystal's structure and ground state.", "The gap in r²SCAN is typically 20 to 30% too narrow, by our tests."], "values": {"sites": {"Na1": {"Vzz_1e21_V_per_m2": -2.01, "asymmetry": 0.27, "Vzz_axis": "along a", "isotope": "23Na", "quadrupole_coupling_size_MHz": 5.05, "highest_NQR_line_MHz": 2.56}, "Na2": {"Vzz_1e21_V_per_m2": -1.19, "asymmetry": 0.51, "Vzz_axis": "at 25° to its shortest bond (to O)", "isotope": "23Na", "quadrupole_coupling_size_MHz": 3.0, "highest_NQR_line_MHz": 1.56}, "Na3": {"Vzz_1e21_V_per_m2": -1.52, "asymmetry": 0.6, "Vzz_axis": "at 33° to its shortest bond (to O)", "isotope": "23Na", "quadrupole_coupling_size_MHz": 3.81, "highest_NQR_line_MHz": 2.02}, "P": {"Vzz_1e21_V_per_m2": 0.93, "asymmetry": 0.22}, "O1": {"Vzz_1e21_V_per_m2": 2.7, "asymmetry": 0.36, "isotope": "17O", "quadrupole_coupling_size_MHz": 1.67, "highest_NQR_line_MHz": 0.489}, "O2": {"Vzz_1e21_V_per_m2": 8.16, "asymmetry": 0.19, "isotope": "17O", "quadrupole_coupling_size_MHz": 5.05, "highest_NQR_line_MHz": 1.51}}}, "structure": {"cell": {"a": 5.963, "b": 10.692, "c": 12.071}, "sites": [["Na", "4a", 0, 0, 0.25], ["Na", "8j", 0.2195, 0.0366, 0], ["Na", "16k", 0.137, 0.2696, 0.1145], ["P", "4b", 0.5, 0, 0.25], ["O", "8j", 0.0941, 0.8399, 0], ["O", "16k", 0.1527, 0.4139, 0.3208]], "relaxed_in": "r²SCAN", "starting_structure": "a calculated one from the Alexandria database"}, "ground_state": {"method": "r²SCAN", "program": "dft", "energy_above_hull_meV_per_atom": 43, "magnetic_order": "none"}, "run_times": {"this_property": ["r²SCAN single point with electric field gradients (28 atoms, 135 k-points): 5 s on 16 vCPUs (AMD EPYC)."]}}